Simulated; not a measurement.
{"formula": "CrSBr", "space_group": "Pmmn", "property": "one free layer's structure and bands, and the energy to peel it off the crystal", "method": {"name": "r²SCAN+rVV10, with HSE06 for the gap that is marked so", "program": "dft", "known_error": "Layers with moments or a Hubbard U are all but untested against measurement, and in our tests of r²SCAN+rVV10 on others its exfoliation energies lay within the wide scatter of measurements for three crystals and 35% under the one measurement for a fourth, the gaps of 11 monolayers were on average a fifth narrower than tunnelling spectra give on a substrate (which itself narrows them), and the ionisation energies of three dichalcogenides were within 0.15 eV of the usual values on a substrate, so that with the narrow gaps their affinities came out 0.4 to 0.6 eV too large, while wide-gap BN's ionisation energy was 1.5 eV too small. Those tests were all without HSE06."}, "notes": ["X lies along the layer's a, and Y along its b.", "The layer's values leave out spin–orbit coupling.", "The free layer keeps the order of spins that it has within the crystal, and no other was tried.", "The shortest contact between the crystal's layers is Br–Br.", "The layer was relaxed with about 14 Å of vacuum between its images, keeping its symmetry, and wasn't tested for distortions or unstable vibrations. Its cell is converged to about 0.3% by its stress, with any steps made between relaxations in fixed cells.", "The space group and the ground state are the bulk crystal's, as are the sizes of the errors in the later notes, though their warnings about the method hold for the layer too.", "The remaining notes are on the crystal's structure and ground state.", "Without a U, the gap in r²SCAN+rVV10 of a compound with moments on an open d shell can be several times too narrow.", "r²SCAN+rVV10 can choose the wrong magnetic order, or give one to a crystal that really has none."], "caution": "Some of these results are doubtful; see the notes after them.", "structure": {"free_layer": {"layer_group_in_its_standard_setting": "pmmn", "cell": {"a": 3.519, "b": 4.736, "gamma": 90.0}, "columns": ["element", "x", "y", "height_Å", "moment_within_its_sphere_μB"], "atoms": [["Cr", 0.75, 0.75, -1.017, 2.78], ["Cr", 0.25, 0.25, 1.017, 2.78], ["S", 0.75, 0.25, -0.596, -0.11], ["S", 0.25, 0.75, 0.596, -0.11], ["Br", 0.25, 0.75, -2.804, 0.0], ["Br", 0.75, 0.25, 2.804, 0.0]], "relaxed_in": "r²SCAN+rVV10"}, "bulk_crystal": {"origin_choice": 2, "cell": {"a": 3.527, "b": 4.744, "c": 7.961}, "sites": [["Cr", "2a", 0.25, 0.25, 0.1268], ["S", "2b", 0.25, 0.75, 0.0757], ["Br", "2b", 0.25, 0.75, 0.6498]], "relaxed_in": "r²SCAN+rVV10", "starting_structure": "a calculated one from the Materials Project"}}, "values": {"exfoliation_energy_meV_per_Å2": 15.2, "exfoliation_energy_meV_per_atom": 42, "layer_band_gap_eV": 1.12, "layer_gap_is_direct": null, "layer_least_direct_gap_within_one_spin_eV": 1.16, "layer_least_direct_gap_at": "Γ", "layer_band_gap_hse06_eV": 1.98, "layer_ionisation_energy_eV": 6.55, "layer_electron_affinity_eV": 5.43, "layer_magnetic_order": "ferromagnetic", "layer_net_moment_μB_per_formula_unit": 3.0, "layer_thickness_between_outermost_nuclei_Å": 5.61, "layer_strain_when_freed_percent": -0.2, "layer_spacing_in_the_crystal_Å": 7.96, "shortest_contact_between_layers_Å": 3.8}, "ground_state": {"method": "r²SCAN+rVV10", "program": "dft", "energy_above_hull_meV_per_atom": 0, "magnetic_order": "ferromagnetic", "kind_of_order_is_decided_in_this_method": false}, "notes_on_the_results": {"notes": ["The layer's gap comes out indirect, with its valence top at Γ and its conduction bottom at X, but by under 0.1 eV, too little for the method to settle.", "In HSE06, by the DFT code, at the same positions and without spin–orbit coupling, the layer's gap is 1.98 eV. The crystal's gap in HSE06 is 1.78 eV.", "The remaining notes are on the crystal's structure and ground state.", "The magnetic order is undecided, since the lowest states are too close to rank with confidence.", "The gap depends on the order: in r²SCAN+rVV10 and on the same k-points, another state, with opposed spins and no net moment, has a gap that is 0.17 eV wider."]}, "run_times": {"this_property": ["r²SCAN+rVV10 single point, 3 runs (6 atoms, spin-polarised): from 13 s (35 k-points, cell with vacuum) to 15 s (63 k-points, cell with vacuum) on 4 vCPUs (AMD EPYC), summing to 42 s.", "r²SCAN+rVV10 single point, 2 runs (6 atoms, 315 k-points, spin-polarised): 9 to 11 s each on 16 vCPUs (AMD EPYC).", "r²SCAN+rVV10 relaxation in a fixed cell, 4 runs (6 atoms, 63 k-points, spin-polarised, cell with vacuum, 4 steps): 9 to 12 s each on 16 vCPUs (AMD EPYC), summing to 41 s.", "r²SCAN+rVV10 single point with band energies (6 atoms, 35 k-points, bands at 65 k-points, spin-polarised, cell with vacuum): 14 s on 16 vCPUs (AMD EPYC).", "r²SCAN+rVV10 single point with band energies, 2 runs (6 atoms, 35 k-points, spin-polarised, cell with vacuum): 16 s (bands at 12 k-points) and 21 s (bands at 25 k-points) on 4 vCPUs (AMD EPYC).", "HSE06 single point with band energies, 2 runs (6 atoms, spin-polarised): 16 s (64 k-points, bands at 1 k-point) and 36 s (30 k-points, bands at 6 k-points) on 16 vCPUs (AMD EPYC).", "Together these used 39 vCPU-minutes."]}}